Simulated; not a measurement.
{"formula": "C8H8N6NiS2", "space_group": "P2_1/c", "property": "magnetic ground state among collinear orders", "method": {"name": "r²SCAN+rVV10", "program": "dft", "known_error": "On insulators without a U in our tests, it told rightly whether a magnet has a net moment or is an antiferromagnet in 124 of 135, missed measured ordered moments by 0.4 μB on average, and gave an order to 9 of 22 that really have none. Its competing phases and elements may have used one too. Put on one zero, their energies agreed within 0.13 meV per atom in nine of ten, but about one magnetic run in fifty ended in another state."}, "notes": ["The moments are spins alone, and a site's is that within a sphere whose radius is about 0.4 of its atom's shortest bond.", "A label such as N1 counts that element's sites, in the structure's order.", "Without a U, the gap in r²SCAN+rVV10 of a compound with moments on an open d shell can be several times too narrow."], "caution": "Some of these results are doubtful; see the notes after them.", "structure": {"cell": {"a": 7.588, "b": 5.501, "c": 13.771, "beta": 108.01}, "sites": [["Ni", "2a", 0, 0, 0], ["C", "4e", 0.0646, 0.0151, 0.4001], ["C", "4e", 0.3482, 0.7111, 0.1281], ["C", "4e", 0.4158, 0.0703, 0.0873], ["C", "4e", 0.4633, 0.2672, 0.8345], ["N", "4e", 0.0827, 0.2078, 0.4379], ["N", "4e", 0.2738, 0.5772, 0.579], ["N", "4e", 0.4241, 0.0384, 0.861], ["H", "4e", 0.2631, 0.5587, 0.1337], ["H", "4e", 0.2962, 0.5369, 0.3477], ["H", "4e", 0.3566, 0.1104, 0.2916], ["H", "4e", 0.4071, 0.251, 0.056], ["S", "4e", 0.026, 0.7467, 0.3469]], "relaxed_in": "r²SCAN+rVV10", "starting_structure": "a measured one from the Crystallography Open Database"}, "values": {"magnetic_order": "ferromagnetic", "kind_of_order_is_decided_in_this_method": false, "net_moment_μB_per_formula_unit": 2.0, "magnetisation_T": 0.085, "site_moments_μB": {"Ni": 1.57, "N1": 0.04, "N2": 0.04}, "list_of_orders": [{"order": "spins opposed in none of the Ni–Ni pairs at 5.50 Å, none at 7.41 Å and all at 7.59 Å", "energy_meV_per_magnetic_atom": 0.0}, {"order": "parallel spins", "energy_meV_per_magnetic_atom": 0}, {"order": "spins opposed in none of the Ni–Ni pairs at 5.50 Å, half at 7.41 Å and none at 7.59 Å", "energy_meV_per_magnetic_atom": 0.1}, {"order": "spins opposed in none of the Ni–Ni pairs at 5.50 Å, half at 7.41 Å and all at 7.59 Å", "energy_meV_per_magnetic_atom": 0.2}, {"order": "spins opposed in all of the Ni–Ni pairs at 5.50 Å, half at 7.41 Å and none at 7.59 Å", "energy_meV_per_magnetic_atom": 6.1}]}, "ground_state": {"method": "r²SCAN+rVV10", "program": "dft", "energy_above_hull_meV_per_atom": 195}, "notes_on_the_results": {"notes": ["By their coarse meshes of k-points, the list's energies can be several meV off.", "Its volume ends 5% smaller than in the measured structure from which it began. The calculation leaves out thermal and zero-point expansion.", "The magnetic order is undecided, since the lowest states are too close to rank with confidence. One of them has opposed spins and no net moment, and the values are for another.", "This is the lowest state found from nine collinear starts. The list's distances and energies, per Ni, are from rougher runs with fewer k-points, on the structure relaxed from parallel spins. With the full k-points, and relaxed only where that promised a gain, the best other state lies within 0.1 meV per Ni of it. The list leaves out further states, from +0.3 up."]}}